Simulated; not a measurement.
{"formula": "TlCoFe2Br8", "space_group": "P1", "property": "magnetic ground state among collinear orders", "method": {"name": "r²SCAN+U+rVV10 (U = 2.3 eV on Co and 2.5 eV on Fe)", "program": "dft", "known_error": "On oxides and halides with a U in our tests, it told rightly whether a magnet has a net moment or is an antiferromagnet in 158 of 184, missed measured ordered moments by 0.3 μB on average, and gave an order to 10 of 11 that really have none. Its competing phases and elements may have used any of our builds. Put on one zero, their energies agreed within 0.13 meV per atom in nine of ten, but about one magnetic run in fifty ended in another state."}, "notes": ["The moments are spins alone, and a site's is that within a sphere whose radius is about 0.4 of its atom's shortest bond.", "A label such as Fe2 counts that element's sites, in the structure's order.", "The values with spin–orbit coupling rest on a further run, with no atom moved and the spins started along c. All the others leave it out.", "In our tests on five chlorides and bromides, the gap in r²SCAN with a U was up to 1.5 eV too narrow.", "With a U, an order of the d orbitals can distort a crystal far more than it really does."], "caution": "Some of these results are doubtful; see the notes after them.", "structure": {"cell": {"a": 6.427, "b": 6.468, "c": 9.356, "alpha": 83.37, "beta": 84.04, "gamma": 70.02}, "sites": [["Tl", "1a", 0, 0, 0], ["Co", "1a", 0.0162, 0.9589, 0.4781], ["Fe", "1a", 0.3786, 0.3281, 0.2683], ["Fe", "1a", 0.6195, 0.5623, 0.6956], ["Br", "1a", 0.2251, 0.6844, 0.6947], ["Br", "1a", 0.2454, 0.1946, 0.5021], ["Br", "1a", 0.2703, 0.7393, 0.2788], ["Br", "1a", 0.3468, 0.2488, 0.029], ["Br", "1a", 0.7149, 0.6278, 0.9144], ["Br", "1a", 0.7319, 0.1719, 0.6873], ["Br", "1a", 0.7648, 0.7153, 0.4832], ["Br", "1a", 0.7915, 0.2377, 0.2842]], "relaxed_in": "r²SCAN+U+rVV10 (U = 2.3 eV on Co and 2.5 eV on Fe)", "starting_structure": "a calculated one from the Alexandria database"}, "values": {"magnetic_order": "ferrimagnetic", "kind_of_order_is_decided_in_this_method": false, "net_moment_μB_per_formula_unit": 6.0, "magnetisation_T": 0.19, "site_moments_μB": {"Co": -2.62, "Fe2": 3.86, "Fe1": 3.52, "Br7": 0.11, "Br5": 0.16, "Br4": 0.04, "Br1": 0.1, "Br6": 0.1}, "with_spin_orbit": {"sizes_of_spin_moments_μB": {"Co": 2.61, "Fe": {"from": 3.52, "to": 3.85}, "Br": {"from": 0.0, "to": 0.15}}, "net_spin_moment_μB_per_formula_unit": 5.99}, "without_it_on_the_same_k_points": {"sizes_of_spin_moments_μB": {"Co": 2.62, "Fe": {"from": 3.52, "to": 3.86}, "Br": {"from": 0.0, "to": 0.16}}, "net_spin_moment_μB_per_formula_unit": 6.0}, "list_of_orders": [{"order": "the ground state's order (spins opposed in all of the Co–Fe1 pairs at 4.09 Å, all of the Co–Fe2 pairs at 4.41 Å, all at 4.46 Å and none of the Fe1–Fe2 pairs at 5.61 Å)", "energy_meV_per_magnetic_atom": -40}, {"order": "spins opposed in all of the Co–Fe1 pairs at 4.09 Å, all of the Co–Fe2 pairs at 4.41 Å, all at 4.46 Å and all of the Fe1–Fe2 pairs at 5.61 Å", "energy_meV_per_magnetic_atom": -39}, {"order": "spins opposed in all of the Co–Fe1 pairs at 4.09 Å, all of the Co–Fe2 pairs at 4.41 Å, none at 4.46 Å and none of the Fe1–Fe2 pairs at 5.61 Å", "energy_meV_per_magnetic_atom": -30}, {"order": "parallel spins", "energy_meV_per_magnetic_atom": 0}]}, "ground_state": {"method": "r²SCAN+U+rVV10", "program": "dft", "energy_above_hull_meV_per_atom": 80}, "notes_on_the_results": {"notes": ["By their coarse meshes of k-points, the list's energies can be several meV off.", "The crystal's relaxation began in space group C2/m with 12 atoms in the primitive cell, and didn't keep that symmetry.", "The magnetic order is undecided, since the lowest states are too close to rank with confidence. One of them has opposed spins and no net moment, and the values are for another. Spins are opposed in all of the Co–Fe1 pairs at 4.09 Å and in all of the Co–Fe2 pairs at 4.40 Å.", "This is the lowest state found from 33 collinear starts. The list's distances and energies, per Co or Fe atom, are from rougher runs with fewer k-points, on the structure relaxed from parallel spins. With the two compared states relaxed and with the full k-points, this state lies 41 meV per Co or Fe atom below parallel spins. The list leaves out further states, from −30 up.", "The electrons with a U may settle in several states, and this is the lowest that a search found in this cell. The orbitals with a U have less symmetry than the starting structure, and the atoms were free to follow. A run that starts from free atoms' orbitals, with high parallel spins, ends instead in a metal. That lies 2 meV per atom above the lowest state that a search of the orbitals finds, with both on a starting guess that a learned potential had relaxed and DFT hadn't."]}}